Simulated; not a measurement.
{"formula": "SrLaPd2In4", "space_group": "Amm2", "property": "plasma frequency and Fermi velocity", "method": {"name": "r²SCAN", "program": "The DFT code and BoltzTraP2 26.3.1", "known_error": "In our tests on 28 metals, its plasma frequencies missed the measured ones by 13% in the median and were mostly too high, most of all in the magnets Fe and FeSn, at 1.7 and 2.6 times the measured."}, "notes": ["BoltzTraP2 interpolated the bands from 1229 irreducible k-points. The sums over the Fermi surface are at 300 K, without spin–orbit coupling. The plasma frequency is Drude's, unscreened. All electrons are taken to have one mean free path λ, which isn't calculated. Correlations that make electrons heavier are left out."], "values": {"plasma_frequency_eV": 3.59, "rms_fermi_velocity_1e5_m_per_s": 4.93, "resistivity_times_mean_free_path_1e-16_ohm_m2": 20.0, "lowest_plasma_frequency_eV": 3.46, "highest_plasma_frequency_eV": 3.72, "resistivity_times_mean_free_path_along_best_axis_1e-16_ohm_m2": 18.3, "resistivity_times_mean_free_path_along_worst_axis_1e-16_ohm_m2": 21.0}, "structure": {"cell": {"a": 7.784, "b": 4.603, "c": 10.806}, "sites": [["Sr", "2a", 0, 0, 0], ["La", "2b", 0.5, 0, 0.134], ["Pd", "2a", 0, 0, 0.2805], ["Pd", "2b", 0.5, 0, 0.8547], ["In", "4c", 0.1973, 0, 0.714], ["In", "4c", 0.3028, 0, 0.4198]], "relaxed_in": "r²SCAN", "starting_structure": "a calculated one from the Open Quantum Materials Database"}, "ground_state": {"method": "r²SCAN", "program": "dft", "energy_above_hull_meV_per_atom": 10, "magnetic_order": "none"}, "notes_on_the_results": {"notes": ["The plasma frequency is 3.72 eV along c, 3.59 along b and 3.46 along a, with a root mean square of 3.59. On their own k-mesh, these sums have 0.49 states per eV and atom at the Fermi level.", "The resistivity times λ is 18.3 × 10⁻¹⁶ Ω m² along c, 20.8 along b and 21.0 along a, with a harmonic mean of 20.0."]}, "run_times": {"this_property": ["r²SCAN single point with band energies (8 atoms, 240 k-points, bands at 75 k-points): 38 s on 4 vCPUs (AMD EPYC).", "r²SCAN single point with band energies, 6 runs (8 atoms, 240 k-points): from 16 s (bands at 201 k-points) to 42 s (bands at 1,229 k-points) on 16 vCPUs (AMD EPYC), summing to 2.6 min.", "BoltzTraP2, band interpolation and Boltzmann transport, 4 runs (8 atoms, 6 bands): from 3 s (75 irreducible k-points) to 11 s (1,229 irreducible k-points) on 4 vCPUs (Intel Xeon), summing to 23 s.", "Together these used 46 vCPU-minutes."]}}